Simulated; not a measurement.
{"formula": "Tl2SrBe2F8", "space_group": "C2", "property": "refractive index and optical absorption", "method": {"name": "r²SCAN+rVV10 by independent particles, moved to HSE06's gap, without excitons, local fields, phonons or spin–orbit coupling", "program": "dft", "known_error": "In our tests on 54 crystals with direct gaps over 1.2 eV, it missed the refractive index measured below the gap by 3% on average, while Abbe numbers were about a quarter too high, and absorption near the edge was often only half the measured."}, "notes": ["The onsets share the error of HSE06's gap. In our tests on ten halides of Tl or Pb, HSE06 without spin–orbit coupling missed the measured gap by 0.3 eV on average, either way.", "In our tests on five halides of Tl or Pb, HSE06's gap with the coupling was 0.4 to 1.0 eV narrower than the measured one.", "Coordinates of k are in the reciprocal axes of the conventional cell.", "The remaining notes are on the crystal's structure and ground state.", "Without spin–orbit coupling, the gap in r²SCAN+rVV10 of a halide of Tl or Pb is typically about 10% too narrow.", "With spin–orbit coupling a gap in r²SCAN+rVV10 is usually too narrow, so it needn't be nearer the real one than the gap without."], "caution": "Some of these results are doubtful; see the notes after them.", "values": {"refractive_index_at_long_wavelengths": 1.68, "electronic_permittivity": 2.81, "refractive_index_at_589_nm": 1.7, "refractive_index_at_589_nm_by_polarisation": {"perpendicular to the ab plane": 1.68, "along a": 1.71, "along b": 1.72}, "birefringence_at_long_wavelengths": 0.029, "birefringence_at_589_nm": 0.036, "abbe_number": 37, "onset_of_direct_absorption_at_1_per_μm_eV": 6.01, "onset_above_band_gap_eV": 0.24, "onset_of_direct_absorption_at_10_per_μm_eV": 6.02, "direct_absorption_at_589_nm_per_μm": 0, "efficiency_of_an_ideal_solar_cell_0.5_μm_thick_by_direct_absorption_percent": 0.0}, "structure": {"cell": {"a": 9.433, "b": 5.433, "c": 7.853, "beta": 113.12}, "sites": [["Tl", "4c", 0.2051, 0, 0.615], ["Sr", "2a", 0, 0.0402, 0], ["Be", "4c", 0.1041, 0.4926, 0.8141], ["F", "4c", 0.0042, 0.2722, 0.2788], ["F", "4c", 0.0124, 0.7351, 0.7695], ["F", "4c", 0.1699, 0.4359, 0.0247], ["F", "4c", 0.2377, 0.4965, 0.7471]], "relaxed_in": "r²SCAN+rVV10", "starting_structure": "a guess, made by putting other elements into another crystal's structure, and relaxing or resizing it with learned potentials"}, "ground_state": {"method": "r²SCAN+rVV10", "program": "dft", "energy_above_hull_meV_per_atom": 0, "magnetic_order": "none"}, "notes_on_the_results": {"notes": ["Every transition is moved up by 0.72 eV, which makes the least direct gap 6.01 eV, as in HSE06. The band gap in HSE06 is 5.77 eV, and without phonons nothing is absorbed between the two.", "The transition across r²SCAN+rVV10's least direct gap, at a point near k = (1, 0.25, 0), is allowed: its Kane energy 2|p|²/m is 1.74 eV, as a mean over polarisations. Another strong transition lies only 0.15 eV higher, and isn't counted.", "The polarisations' onsets lie close together: their spread, from where one reaches 1 per μm to where all do, is 0.04 eV.", "Up to 13 eV, the mean ε₂, smoothed by 0.1 eV, has 6 peaks, of which the lowest in energy and the most prominent are 3.5 at 6.3 eV, 4.4 at 6.9 eV, 3.2 at 7.8 eV and 1.9 at 9.5 eV.", "Spin–orbit coupling, which is left out, narrows the least direct gap by 0.37 eV, and may move the onsets by as much."]}, "run_times": {"this_property": ["HSE06 single point with band energies (13 atoms, 30 k-points, bands at 9 k-points): 16 s on 16 vCPUs (AMD EPYC).", "r²SCAN+rVV10 single point with independent-particle optics (13 atoms, 100 k-points, 93 bands, k·p interpolation between the k-points): 53 s on 4 vCPUs (AMD EPYC).", "r²SCAN+rVV10 single point with independent-particle optics (13 atoms, 100 k-points, 1 k-point for the optics, 31 empty bands): 34 s on 4 vCPUs (AMD EPYC).", "Together these used 10 vCPU-minutes."]}}